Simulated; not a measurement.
{"material": "amorphous SiO₂/largely crystalline HfO₂ with an oxide layer of 75% Ca and 25% Sc", "family": "dipole layers between amorphous silica and largely crystalline hafnia", "design": {"dopant": "Ca", "codopant": "Sc", "share": 25}, "added_cations_1e14_per_cm2": {"Ca": 5.44, "Sc": 1.81}, "method": "Learned potentials made this structure. NEP89 quenched the two films, and PET-MAD relaxed them, and then, with every mass set to 25 u, melted the middle of the stack at 5000 K, held it at 3200 K for 4.5 ps, cooled it to 1400 K in 9 ps and then to 100 K, and relaxed it. r²SCAN at 500 eV (PAW, Γ point, dipole correction) then relaxed it for up to 12 steps, towards 0.12 eV/Å. Atoms tagged 0 stayed where the potentials put them, and those tagged 2 moved as one body. The undoped stacks' and crystalline oxides' values were calculated beforehand in the DFT code, with the same PAW files. A threshold shift is the vacuum step of a blank, which is the same stack with a layer of HfO₂, less this stack's.", "check_against_measurements": "This method missed its check: for six elements, differences between mean shifts were 0.32 V off, where 0.25 was allowed and predicting no change gives 0.44. That supports a large change's direction, and not its size. The other quantities are unchecked. No measured shift was compared for Ca. Measured with Sc alone, in other stacks: −0.05 V for a whole film of its oxide, with fixed charge taken out (Adachi et al., ECS Transactions 11(4), 157, 2007).", "limits": "There is no silicon channel, gate metal or fixed charge, and the layer was put at the interface by hand. The potentials have no explicit long-range electrostatics. PET-MAD's energies favour large dipoles more than r²SCAN's do, so it probably exaggerates differences between layers. The slab's free faces can set its gap. The melt's height is fixed by an assumed volume for each oxide, which the added thickness mostly repeats.", "note": "This is one small glass. Its step scatters from glass to glass by 0.6 to 1.2 V, depending on the layer, so only the mean of many is a prediction. A state's shares are as the DFT code divides it among the atoms, and another division would give other shares.", "zero_of_the_shifts": "The blank only adds HfO₂ to HfO₂, which should shift nothing, yet its vacuum step lies 0.26 ± 0.05 V from that of the stack with no layer, for an unknown cause. So the zero of these shifts is unsure by about that much, and those from the blank were mostly more negative than the measured ones.", "threshold_shift_of_all_cells_V": {"mean": -0.64, "standard_error": 0.078, "cells": 128, "mean_from_the_stack_with_no_layer": -0.376}, "r2SCAN": {"vacuum_step_hafnia_less_silica_eV": -0.846, "slab_gap_eV": 3.671, "highest_filled_state_shares": {"O": 0.95, "Si": 0.04, "Hf": 0.0, "Ca": 0.01, "Sc": 0.0}, "lowest_empty_state_shares": {"O": 0.39, "Si": 0.0, "Hf": 0.61, "Ca": 0.0, "Sc": 0.0}, "threshold_shift_V": -0.07, "largest_force_left_eV_per_angstrom": 0.115, "dopants": {"Ca": {"effective_coordination_number": 4.67, "oxygen_bond_angstrom": 2.338, "share_of_its_oxygens_on_Si": 0.68, "share_of_its_oxygens_on_Hf": 0.41}, "Sc": {"effective_coordination_number": 4.47, "oxygen_bond_angstrom": 2.031, "share_of_its_oxygens_on_Si": 0.44, "share_of_its_oxygens_on_Hf": 0.67}}, "Si_O_Si_bridges": 39, "oxygens_on_one_Si": 17, "O_O_bonds": 0}, "structure_from_the_learned_potentials": {"cell_angstrom": [10.5, 10.5, 29.0], "elements": "O O O O O O O O O O Si O O Si O Si O Si Si Si O O Si O Si Si O O O O O O O O O Si Si Si Si O O O O Si Si Si Si O O O O O O Si O Si Si Si O Si Si O O O Si O O O O O O O O O Hf O O Hf O O O O Hf Hf O Hf Hf O O O O O O O Hf Hf Hf O O O Hf O O O O Hf O O O O O Hf Hf O O O O Hf O O O Hf Hf O O Hf Hf O O O Hf O Hf O O Hf Hf O Hf O Hf O O O Ca O O Ca O O Ca O Ca Sc O O Ca Ca O O Sc", "tags": "11111101011001100110110011000111111010000000110010101101010001010100000021221212222211112112111112211221111222121222221121212211222221111121221111111111111111111", "positions_angstrom": [[0.738, 2.296, 18.862], [10.414, 5.735, 16.156], [8.289, 9.781, 10.154], [2.174, 0.488, 9.925], [2.468, 5.254, 15.53], [2.079, 4.486, 12.164], [4.453, 9.65, 6.896], [6.236, 9.214, 16.37], [8.537, 1.467, 6.447], [8.318, 6.82, 10.863], [2.735, 6.061, 11.803], [7.376, 3.233, 5.134], [0.946, 4.693, 7.136], [3.259, 3.044, 12.596], [3.328, 2.589, 11.026], [6.876, 3.673, 9.058], [5.668, 2.308, 6.659], [7.351, 9.974, 11.461], [1.979, 1.996, 10.285], [7.638, 4.477, 6.175], [7.622, 4.507, 10.21], [6.956, 2.128, 9.559], [7.037, 1.801, 5.92], [3.736, 7.984, 8.955], [8.132, 0.394, 14.247], [9.824, 10.123, 9.754], [4.227, 7.091, 6.548], [0.634, 2.072, 6.728], [2.06, 8.692, 7.03], [8.386, 9.951, 17.759], [3.42, 6.539, 13.153], [3.671, 5.879, 10.445], [7.972, 0.467, 12.589], [10.132, 4.796, 10.965], [8.185, 7.465, 16.882], [10.15, 5.696, 7.16], [1.223, 4.738, 16.359], [1.544, 3.213, 7.466], [5.978, 0.838, 9.307], [6.539, 0.26, 5.543], [0.088, 8.867, 8.862], [5.784, 6.479, 8.525], [7.687, 3.846, 7.674], [4.573, 2.698, 7.785], [6.956, 7.114, 11.787], [4.724, 6.868, 9.702], [0.469, 8.68, 7.28], [9.09, 5.178, 6.035], [5.669, 7.464, 10.821], [5.279, 3.87, 8.7], [1.472, 7.01, 11.593], [10.352, 9.984, 6.504], [0.72, 2.393, 11.372], [7.831, 9.01, 16.466], [9.738, 0.863, 8.635], [0.467, 3.881, 12.011], [5.798, 6.813, 6.918], [8.956, 5.527, 10.156], [4.536, 1.378, 8.741], [9.944, 0.983, 7.034], [3.575, 8.362, 7.366], [7.186, 8.627, 12.338], [6.461, 5.6, 6.089], [8.488, 9.49, 15.044], [6.073, 9.755, 6.759], [5.973, 0.074, 10.756], [9.519, 5.755, 8.653], [6.605, 8.215, 6.607], [3.15, 3.108, 7.125], [6.627, 10.364, 8.175], [1.504, 2.949, 9.053], [10.481, 7.232, 6.763], [4.637, 1.416, 22.048], [9.96, 5.038, 19.942], [1.135, 8.137, 23.438], [1.132, 9.391, 21.855], [6.089, 8.325, 19.058], [6.384, 5.552, 22.337], [0.091, 10.096, 11.15], [1.137, 6.665, 22.05], [6.383, 4.177, 23.808], [8.131, 9.393, 21.855], [9.885, 5.554, 22.338], [4.637, 2.885, 23.439], [0.753, 7.644, 18.752], [1.33, 3.89, 19.755], [6.83, 3.58, 16.669], [8.486, 7.381, 19.355], [8.134, 6.668, 22.048], [6.082, 5.469, 16.535], [1.12, 9.059, 14.53], [1.138, 4.139, 21.858], [1.189, 10.318, 17.732], [4.468, 0.259, 18.009], [2.749, 6.756, 18.446], [1.278, 9.492, 19.634], [2.084, 9.408, 16.14], [2.887, 1.738, 23.865], [2.884, 4.178, 23.816], [3.388, 0.224, 15.559], [8.036, 3.939, 19.754], [9.88, 1.739, 23.865], [2.887, 6.989, 23.866], [6.236, 3.366, 18.839], [4.585, 5.931, 18.483], [6.622, 6.529, 18.193], [8.593, 2.492, 16.958], [6.384, 9.429, 23.813], [8.135, 1.42, 22.039], [4.635, 6.667, 22.046], [1.382, 5.11, 18.028], [9.882, 0.303, 22.338], [4.683, 4.319, 19.712], [6.384, 6.986, 23.865], [9.885, 6.988, 23.864], [4.641, 9.392, 21.853], [4.632, 4.14, 21.857], [2.884, 0.303, 22.338], [2.818, 0.196, 20.241], [3.107, 8.325, 19.557], [1.134, 1.415, 22.055], [4.661, 9.728, 19.642], [4.636, 8.137, 23.437], [8.681, 2.164, 19.673], [2.885, 9.43, 23.807], [8.135, 2.887, 23.434], [5.254, 0.491, 16.131], [6.436, 0.067, 20.26], [8.135, 4.145, 21.852], [6.389, 1.736, 23.862], [8.134, 8.137, 23.439], [9.883, 4.18, 23.809], [6.387, 0.3, 22.337], [6.488, 5.469, 20.218], [9.878, 10.199, 20.048], [9.773, 6.369, 18.126], [7.96, 9.278, 19.69], [0.876, 3.179, 16.216], [1.135, 2.888, 23.442], [3.192, 3.121, 19.242], [2.886, 5.55, 22.342], [9.88, 9.43, 23.81], [2.789, 5.444, 20.25], [7.64, 3.756, 14.848], [4.616, 5.508, 14.675], [6.735, 0.941, 14.798], [8.156, 5.035, 18.027], [2.634, 1.816, 17.528], [4.597, 3.728, 13.123], [2.412, 2.069, 13.483], [6.843, 3.776, 12.8], [9.484, 1.281, 14.437], [0.753, 0.588, 13.128], [9.603, 1.305, 18.231], [2.869, 7.718, 16.704], [6.647, 5.967, 12.826], [1.246, 6.83, 14.149], [1.89, 8.906, 10.446], [5.2, 2.474, 16.442], [10.271, 3.946, 13.425], [9.538, 3.128, 15.175]]}, "structure_after_r2SCAN": {"cell_angstrom": [10.5, 10.5, 29.0], "elements": "O O O O O O O O O O Si O O Si O Si O Si Si Si O O Si O Si Si O O O O O O O O O Si Si Si Si O O O O Si Si Si Si O O O O O O Si O Si Si Si O Si Si O O O Si O O O O O O O O O Hf O O Hf O O O O Hf Hf O Hf Hf O O O O O O O Hf Hf Hf O O O Hf O O O O Hf O O O O O Hf Hf O O O O Hf O O O Hf Hf O O Hf Hf O O O Hf O Hf O O Hf Hf O Hf O Hf O O O Ca O O Ca O O Ca O Ca Sc O O Ca Ca O O Sc", "tags": "11111101011001100110110011000111111010000000110010101101010001010100000021221212222211112112111112211221111222121222221121212211222221111121221111111111111111111", "positions_angstrom": [[1.036, 3.0, 18.785], [10.674, 6.53, 16.044], [8.249, 9.74, 10.089], [2.281, 0.802, 10.622], [2.664, 5.852, 15.405], [2.202, 4.881, 12.226], [4.453, 9.65, 6.896], [6.534, 10.028, 16.208], [8.537, 1.467, 6.447], [8.27, 6.924, 10.805], [2.872, 6.39, 11.787], [7.376, 3.233, 5.134], [0.946, 4.693, 7.136], [3.31, 3.466, 12.641], [3.401, 3.074, 11.037], [6.876, 3.673, 9.058], [5.668, 2.308, 6.659], [7.379, 10.06, 11.421], [2.047, 2.346, 10.469], [7.638, 4.477, 6.175], [7.637, 4.536, 10.196], [6.964, 2.125, 9.53], [7.037, 1.801, 5.92], [3.736, 7.984, 8.955], [8.298, 0.987, 13.95], [9.773, 10.109, 9.722], [4.227, 7.091, 6.548], [0.634, 2.072, 6.728], [2.06, 8.692, 7.03], [8.693, 10.694, 17.615], [3.572, 7.048, 13.041], [3.818, 5.973, 10.504], [8.078, 0.673, 12.353], [10.166, 5.08, 10.977], [8.443, 8.228, 16.731], [10.15, 5.696, 7.16], [1.4, 5.435, 16.255], [1.544, 3.213, 7.466], [5.978, 0.838, 9.307], [6.539, 0.26, 5.543], [0.088, 8.867, 8.862], [5.784, 6.479, 8.525], [7.687, 3.846, 7.674], [4.573, 2.698, 7.785], [6.965, 7.28, 11.765], [4.801, 6.966, 9.712], [0.469, 8.68, 7.28], [9.09, 5.178, 6.035], [5.741, 7.707, 10.744], [5.279, 3.87, 8.7], [1.588, 7.283, 11.481], [10.352, 9.984, 6.504], [0.774, 2.855, 11.465], [8.116, 9.776, 16.337], [9.738, 0.863, 8.635], [0.575, 4.357, 12.089], [5.798, 6.813, 6.918], [8.921, 5.619, 10.147], [4.536, 1.378, 8.741], [9.944, 0.983, 7.034], [3.575, 8.362, 7.366], [7.254, 8.765, 12.376], [6.461, 5.6, 6.089], [8.751, 10.23, 14.902], [6.073, 9.755, 6.759], [5.963, 0.106, 10.758], [9.519, 5.755, 8.653], [6.605, 8.215, 6.607], [3.15, 3.108, 7.125], [6.627, 10.364, 8.175], [1.504, 2.949, 9.053], [10.481, 7.232, 6.763], [4.91, 2.199, 21.876], [10.226, 5.82, 19.8], [1.408, 8.92, 23.266], [1.405, 10.174, 21.683], [6.357, 9.119, 18.856], [6.656, 6.336, 22.166], [0.062, 10.17, 11.084], [1.41, 7.449, 21.878], [6.656, 4.961, 23.636], [8.404, 10.176, 21.683], [10.157, 6.338, 22.166], [4.909, 3.669, 23.268], [1.018, 8.415, 18.609], [1.593, 4.642, 19.604], [7.094, 4.323, 16.564], [8.737, 8.149, 19.202], [8.407, 7.452, 21.876], [6.341, 6.206, 16.39], [1.363, 9.612, 14.369], [1.41, 4.923, 21.686], [1.518, 11.035, 17.526], [4.714, 1.014, 17.782], [2.998, 7.514, 18.302], [1.563, 10.27, 19.446], [2.372, 10.07, 15.924], [3.159, 2.521, 23.693], [3.157, 4.962, 23.644], [3.731, 0.783, 15.266], [8.304, 4.737, 19.61], [10.152, 2.522, 23.693], [3.159, 7.773, 23.694], [6.494, 4.135, 18.706], [4.846, 6.719, 18.33], [6.876, 7.3, 18.021], [8.784, 3.096, 16.811], [6.657, 10.213, 23.641], [8.408, 2.204, 21.867], [4.907, 7.451, 21.874], [1.614, 5.855, 17.9], [10.155, 1.086, 22.167], [4.943, 5.108, 19.549], [6.656, 7.77, 23.693], [10.157, 7.772, 23.692], [4.913, 10.175, 21.681], [4.904, 4.924, 21.685], [3.157, 1.087, 22.166], [3.098, 0.985, 20.056], [3.386, 9.109, 19.369], [1.406, 2.199, 21.883], [4.934, 10.524, 19.442], [4.909, 8.92, 23.266], [8.958, 2.975, 19.532], [3.158, 10.213, 23.635], [8.407, 3.67, 23.262], [5.509, 1.24, 15.894], [6.703, 0.849, 20.081], [8.407, 4.928, 21.68], [6.662, 2.519, 23.69], [8.406, 8.921, 23.267], [10.156, 4.964, 23.637], [6.66, 1.084, 22.165], [6.75, 6.258, 20.047], [10.149, 10.986, 19.87], [10.037, 7.14, 17.994], [8.223, 10.038, 19.538], [0.981, 3.889, 16.187], [1.407, 3.672, 23.27], [3.459, 3.929, 19.036], [3.158, 6.334, 22.17], [10.152, 10.214, 23.638], [3.054, 6.216, 20.089], [7.887, 4.405, 14.754], [4.828, 6.043, 14.553], [6.903, 1.661, 14.392], [8.43, 5.786, 17.856], [2.885, 2.54, 17.413], [4.646, 4.105, 13.196], [2.427, 2.49, 13.49], [6.836, 3.901, 12.902], [9.588, 1.966, 13.966], [0.927, 0.896, 12.873], [9.878, 2.054, 18.139], [3.137, 8.404, 16.539], [6.594, 6.144, 12.78], [1.358, 7.365, 14.021], [1.968, 9.167, 10.418], [5.484, 3.22, 16.216], [10.502, 4.72, 13.505], [9.724, 3.662, 15.04]]}, "run_times": ["melt and quench of 2 cells with the learned potential PET-MAD, 64 runs (161 atoms): 2,062 to 7,058 s each on 4 vCPUs (AMD EPYC, Intel Xeon).", "r²SCAN relaxation, 128 runs (161 atoms): 92 to 856 s each on 16 vCPUs (AMD EPYC, Intel Xeon).", "HSE06 single point, 4 runs (161 atoms): 427 to 442 s each on 16 vCPUs (AMD EPYC)."]}